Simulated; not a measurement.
{"formula": "LaYZn2As2O2", "space_group": "P4mm", "property": "refractive index and optical absorption", "method": {"name": "r²SCAN by independent particles, moved to HSE06's gap, without excitons, local fields, phonons or spin–orbit coupling", "program": "dft", "known_error": "In our tests on 54 crystals with direct gaps over 1.2 eV, it missed the refractive index measured below the gap by 3% on average, while Abbe numbers were about a quarter too high, and absorption near the edge was often only half the measured."}, "notes": ["r²SCAN misplaces the f levels of La, so the transitions from or to them are unreliable.", "The onsets share the error of HSE06's gap. In our tests on 150 semiconductors to which it gave 1 to 4 eV, HSE06 missed the measured gap by 0.3 eV on average, and was up to about 1 eV too narrow in ionic ones.", "The remaining notes are on the crystal's structure and ground state.", "The gap in r²SCAN is typically 20 to 30% too narrow, by our tests."], "caution": "Some of these results are doubtful; see the notes after them.", "structure": {"cell": {"a": 4.014, "c": 9.005}, "sites": [["La", "1a", 0, 0, 0], ["Y", "1b", 0.5, 0.5, 0.2555], ["Zn", "2c", 0.5, 0, 0.6294], ["As", "1a", 0, 0, 0.456], ["As", "1b", 0.5, 0.5, 0.8042], ["O", "2c", 0.5, 0, 0.1415]], "relaxed_in": "r²SCAN", "starting_structure": "a calculated one from the Open Quantum Materials Database"}, "values": {"refractive_index_at_long_wavelengths": 2.96, "electronic_permittivity": 8.76, "refractive_index_at_589_nm": 3.29, "refractive_index_at_589_nm_by_polarisation": {"across c": 3.39, "along c": 3.09}, "birefringence_at_long_wavelengths": 0.178, "birefringence_at_589_nm": 0.3, "abbe_number": null, "onset_of_direct_absorption_at_1_per_μm_eV": 2.19, "onset_above_band_gap_eV": 0.61, "onset_of_direct_absorption_at_10_per_μm_eV": 3.01, "direct_absorption_at_589_nm_per_μm": 0.93, "efficiency_of_an_ideal_solar_cell_0.5_μm_thick_by_direct_absorption_percent": 15.7}, "ground_state": {"method": "r²SCAN", "program": "dft", "energy_above_hull_meV_per_atom": 10, "magnetic_order": "none"}, "notes_on_the_results": {"notes": ["Every transition is moved up by 0.43 eV, which makes the least direct gap 1.58 eV, as in HSE06. That is also its band gap.", "The transition across r²SCAN's least direct gap, at Γ, is weak: its Kane energy 2|p|²/m is 0.14 eV, as a mean over polarisations (0.20 across c and 0.00 along c). That is summed over the 2 transitions within about 0.03 eV of the lowest. The first transition at that point whose mean Kane energy is 1 eV or more lies 1.37 eV higher.", "Direct absorption that is under 1 per μm, but can still matter in a thick piece, begins at the least direct gap of 1.58 eV.", "Some polarisation reaches 1 per μm at 1.97 eV, and at 3.09 eV all of them do, a spread of 1.11 eV. By axis, it is first reached at 1.97 eV across c and 3.09 eV along c.", "Up to 9 eV, the mean ε₂, smoothed, has a peak of 19 at 4.1 eV.", "Light of 589 nm lies above the direct gap, so the index there is the real part of a complex one, which we haven't tested and which can change fast with the wavelength. The mean index rises by 0.2838 from 656 to 486 nm, for an Abbe number of 8.1, which doesn't count, since the crystal absorbs at or near those wavelengths.", "Sunlight (AM1.5G) offers 26.4 mA/cm² above the band gap of 1.58 eV, of which a film 500 nm thick on a mirror, with no reflection at its front, absorbs 13.6. With only the radiative loss of a perfect absorber with that gap, a film's efficiency would be 15.7%.", "Spin–orbit coupling, which is left out, narrows the band gap by 0.09 eV, and may move the onsets by as much."]}, "run_times": {"this_property": ["HSE06 single point with band energies (8 atoms, 147 k-points, bands at 2 k-points): 44 s on 16 vCPUs (AMD EPYC).", "r²SCAN single point with independent-particle optics, 2 runs (8 atoms, 147 k-points): 19 s (1 k-point for the optics, 29 empty bands) and 3.4 min (47 empty bands) on 4 vCPUs (AMD EPYC).", "Together these used 27 vCPU-minutes."]}}